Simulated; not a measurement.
{"formula": "Ra(H2S)(SH)2", "space_group": "Pmc2_1", "property": "spin–orbit splittings at the band edges", "method": {"name": "r²SCAN with spin–orbit coupling", "program": "dft", "known_error": "In our tests on 11 semiconductors with no atom heavier than tellurium, r²SCAN's split-off energies were typically 5% under the measured ones (in Carrier and Wei, arXiv:cond-mat/0403409), while its gaps are usually too narrow, and its spin splittings have had only one test against measurement (Sakano et al., arXiv:1205.3005)."}, "notes": ["The bands, and so the gap, were made self-consistent with spin–orbit coupling, with no atom moved.", "Coordinates of k are in the reciprocal axes of the conventional cell.", "The remaining notes are on the crystal's structure and ground state.", "Nearly all the compounds of Ra from which the hull is built are copies of like elements' compounds, so a missing competing phase is likelier than usual.", "The gap in r²SCAN+rVV10 is typically 20 to 30% too narrow, by our tests."], "caution": "Some of these results are doubtful; see the notes after them.", "values": {"r²SCAN_gap_without_the_coupling_eV": 4.2, "r²SCAN_gap_with_the_coupling_eV": 4.14, "valence_top_at": "near k = (0.01, 0, 0)", "conduction_bottom_at": "near k = (0.01, 0, 0)", "valence_spin_splitting_meV": 2, "valence_spin_splitting_coefficient_α_eV_Å": 0.15, "conduction_spin_splitting_meV": 1, "conduction_spin_splitting_coefficient_α_eV_Å": 0.08}, "structure": {"cell": {"a": 4.685, "b": 8.232, "c": 8.234}, "sites": [["Ra", "2a", 0, 0.1479, 0], ["H", "2b", 0.5, 0.182, 0.3544], ["H", "2b", 0.5, 0.4709, 0.8356], ["H", "4c", 0.2118, 0.3669, 0.5645], ["S", "2a", 0, 0.2568, 0.6032], ["S", "2b", 0.5, 0.04, 0.273], ["S", "2b", 0.5, 0.4295, 0.9938]], "relaxed_in": "r²SCAN+rVV10", "starting_structure": "a guess, made by putting other elements into another crystal's structure, with its cell estimated from like compounds, by learned potentials and a fit to DFT's volumes"}, "ground_state": {"method": "r²SCAN+rVV10", "program": "dft", "energy_above_hull_meV_per_atom": 0, "magnetic_order": "none"}, "notes_on_the_results": {"notes": ["Without the coupling, the valence edge at Γ has three levels within 141 meV. With it, the second pair of levels there lies 121 meV lower than the first, and the third 323 meV lower. The closest fit to one threefold level has a split-off energy of 243 meV. That doesn't count as a value, since without the coupling another level lies only 132 meV beyond them, and may be among those pairs.", "Without the coupling, the conduction edge isn't a threefold level that lies clear of the other bands, so it gets no split-off energy.", "Spins at the valence edge: the band's two branches lie 2.1 meV apart. The edge lies 0.007 Å⁻¹ from Γ, where time reversal makes them meet, and under 1 meV higher than the band there. Near Γ they part by 2αk, with a linear coefficient α of 0.15 eV Å along [1 0 0] and next to nothing across it. The spins keep mostly to one axis, along [0 1 0]. Their component along it makes up 98% of their squared length, with each direction of k weighted by its splitting squared. Rashba's pattern makes up 36% of the spins' squared length, with the same weights.", "Spins at the conduction edge: the band's two branches lie 1.3 meV apart. The edge lies 0.008 Å⁻¹ from Γ, where time reversal makes them meet, and under 1 meV lower than the band there. Near Γ they part by 2αk, with a linear coefficient α of 0.08 eV Å across [0 0 1] and next to nothing along it. The spins circle round the point at right angles to k, in Rashba's pattern. Their component along any one axis makes up at most 57% of their squared length, with each direction of k weighted by its splitting squared. Rashba's pattern makes up 100% of the spins' squared length, with the same weights.", "The remaining notes are on the crystal's structure and ground state.", "Started from a learned potential's guess instead, DFT relaxes the crystal into another form, with space group Pmc2_1 and 19.07 Å³ per atom, which is 4 meV per atom lower."]}, "run_times": {"this_property": ["r²SCAN single point, 2 runs (16 atoms): 28 s (45 k-points) and 39 s (128 k-points) on 4 vCPUs (Intel Xeon).", "r²SCAN single point with band energies (16 atoms, 45 k-points, bands at 55 k-points): 23 s on 16 vCPUs (Intel Xeon).", "r²SCAN single point with band energies (16 atoms, 45 k-points, bands at 4 k-points): 19 s on 4 vCPUs (Intel Xeon).", "r²SCAN+SOC single point with band energies (16 atoms, 45 k-points, with a search for the band edges over many further k-points): 8.1 min on 16 vCPUs (Intel Xeon).", "Together these used 2.4 vCPU-hours."]}}